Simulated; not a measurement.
{"formula": "Ti2NH", "space_group": "P3m1", "property": "relaxed structure and formation energy", "method": {"name": "r²SCAN", "program": "dft", "known_error": "On compounds other than oxides and halides in our tests, it missed measured formation enthalpies by 0.06 eV per atom and volumes by 1.6% on average. Its competing phases and elements may have used any of our builds. Put on one zero, their energies agreed within 0.13 meV per atom in nine of ten, but about one magnetic run in fifty ended in another state."}, "notes": ["A learned potential took the relaxation's first steps, and DFT finished it. No distortion of lower symmetry was looked for, except any that an order of spins or orbitals brings, so the crystal may be unstable against one.", "The hull is built from a list of measured and predicted phases of these elements, in the same method. Most of those were relaxed by a learned potential and then loosely by DFT, which in a few left the potential's cell as it was.", "In our tests the cohesive energies of 22 transition metals missed by 0.4 eV per atom on average, and a compound carries its elements' errors in proportion.", "The states at the Fermi level are averaged over about 0.1 eV.", "The formation energy leaves out zero-point energy, which matters with so much hydrogen.", "A label such as Ti1 counts that element's sites, in the structure's order.", "The formation energy is relative to ω-Ti (lower in r²SCAN than its usual form), N₂ molecules and H₂ molecules."], "values": {"formation_energy_eV_per_atom": -1.306, "energy_above_hull_meV_per_atom": 0, "cohesive_energy_eV_per_atom": 5.43, "band_gap_eV": 0.0, "states_at_fermi_level_per_eV_per_atom": 0.25, "unenhanced_sommerfeld_coefficient_mJ_per_K2_per_mol_of_atoms": 0.6, "density_g_per_cm3": 4.78, "volume_Å3_per_atom": 9.62, "magnetic_order": "none", "dimensions_of_bonding": 3, "is_polar": true, "nearest_neighbours_Å": {"Ti–H": 1.82, "Ti–N": 2.08}, "neighbours": {"Ti1": "1 H at 1.82 Å, 3 N at 2.08 Å and 12 Ti (3 at 2.91, 6 at 3.01 and 3 at 3.11 Å)", "Ti2": "3 H at 1.90 Å, 3 N at 2.10 Å and 12 Ti (3 at 2.91, 6 at 3.01 and 3 at 3.11 Å) [TiH₃N₃ octahedron, angles 81 to 105°]", "N": "6 Ti (3 at 2.08 and 3 at 2.10 Å)", "H": "4 Ti (1 at 1.82 and 3 at 1.90 Å)"}, "lowest_mixture_of_other_formulas": [{"formula": "Ti3NH4", "space_group": "R-3m", "share_of_atoms": 0.5, "formation_energy_eV_per_atom": -0.916, "structure_is_from": "our own calculations"}, {"formula": "Ti2N", "space_group": "P4_2/mnm", "share_of_atoms": 0.328, "formation_energy_eV_per_atom": -1.458, "structure_is_from": "the Materials Project"}, {"formula": "Ti6N5", "space_group": "C2/m", "share_of_atoms": 0.172, "formation_energy_eV_per_atom": -1.854, "structure_is_from": "Alexandria"}], "energy_above_that_mixture_meV_per_atom": -51}, "structure": {"cell": {"a": 3.007, "c": 4.914}, "sites": [["Ti", "1a", 0, 0, 0], ["Ti", "1b", "1/3", "2/3", 0.4751], ["N", "1c", "2/3", "1/3", 0.2348], ["H", "1a", 0, 0, 0.6299]], "relaxed_in": "r²SCAN", "before_relaxation": {"source": "a calculated one, made by putting other elements into a structure from the Materials Project or the Crystallography Open Database and relaxing it with the learned potential PET-OMat", "space_group": "P3m1", "cell": {"a": 3.024, "c": 4.945}, "sites": [["Ti", "1a", 0, 0, 0], ["Ti", "1b", "1/3", "2/3", 0.474], ["N", "1c", "2/3", "1/3", 0.2334], ["H", "1a", 0, 0, 0.6288]]}}, "notes_on_the_results": {"notes": ["Through its 3 N and 1 H, Ti1 shares edges with 3 Ti, and corners with 12 Ti (Ti–N/H–Ti 92 to 179°). Through its 3 N and 3 H, Ti2 shares edges with 9 Ti, and corners with 6 Ti (Ti–H/N–Ti 114 to 179°).", "Learned potentials relaxed some other structures of this formula and put them higher, and DFT didn't calculate them. The nearest is in space group I4_1/amd, and is estimated to lie about 80 meV per atom higher.", "The relaxed crystal is itself among the listed phases, one built by analogy with a form of Zr₂CH.", "No lower state came from starting with parallel spins.", "It has no gap, as the valence and conduction bands overlap, by at least 0.67 eV."]}, "run_times": {"relaxation_and_ground_state": ["The learned potential PET-MAD, first guess at the structure, which DFT may not use (4 atoms): 16 s on 4 vCPUs (AMD EPYC).", "r²SCAN single point, 4 runs (4 atoms): from 4 s (972 k-points, light settings) to 11 s (972 k-points, spin-polarised, light settings) on 4 vCPUs (Intel Xeon), summing to 27 s.", "r²SCAN relaxation, 2 runs (4 atoms): 15 s (1,176 k-points, 6 steps) and 81 s (6,776 k-points, 4 steps) on 4 vCPUs.", "r²SCAN single point with band energies, 4 runs (4 atoms, 1,352 k-points): from 11 s (bands at 68 k-points) to 19 s (bands at 639 k-points) on 4 vCPUs, summing to 56 s.", "Together these used 13 vCPU-minutes."]}}